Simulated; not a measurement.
{"formula": "RbNaPbCl6", "space_group": "P312", "property": "refractive index and optical absorption", "method": {"name": "r²SCAN+rVV10 by independent particles, moved to HSE06's gap, without excitons, local fields, phonons or spin–orbit coupling", "program": "dft", "known_error": "In our tests on 54 crystals with direct gaps over 1.2 eV, it missed the refractive index measured below the gap by 3% on average, while Abbe numbers were about a quarter too high, and absorption near the edge was often only half the measured."}, "notes": ["If p, d or f levels of Pb form a band edge, spin–orbit coupling mixes them, which can brighten a weak or forbidden transition, though not one that parity forbids.", "The onsets share the error of HSE06's gap. In our tests on 150 semiconductors to which it gave 1 to 4 eV, HSE06 missed the measured gap by 0.3 eV on average, and was up to about 1 eV too narrow in ionic ones.", "The remaining notes are on the crystal's structure and ground state.", "The gap of a halide in r²SCAN+rVV10 is typically 25 to 35% too narrow, by our tests."], "structure": {"cell": {"a": 6.946, "c": 6.886}, "sites": [["Rb", "1a", 0, 0, 0], ["Na", "1d", "1/3", "2/3", 0.5], ["Pb", "1f", "2/3", "1/3", 0.5], ["Cl", "6l", 0.3819, 0.0235, 0.7153]], "relaxed_in": "r²SCAN+rVV10", "starting_structure": "a calculated one from the Alexandria database"}, "values": {"refractive_index_at_long_wavelengths": 1.73, "electronic_permittivity": 2.98, "refractive_index_at_589_nm": 1.79, "refractive_index_at_589_nm_by_polarisation": {"across c": 1.79, "along c": 1.78}, "birefringence_at_long_wavelengths": 0.009, "birefringence_at_589_nm": 0.016, "abbe_number": 13, "onset_of_direct_absorption_at_1_per_μm_eV": 3.17, "onset_above_band_gap_eV": 0.17, "onset_of_direct_absorption_at_10_per_μm_eV": 3.31, "direct_absorption_at_589_nm_per_μm": 0, "efficiency_of_an_ideal_solar_cell_0.5_μm_thick_by_direct_absorption_percent": 3.0}, "ground_state": {"method": "r²SCAN+rVV10", "program": "dft", "energy_above_hull_meV_per_atom": 54, "magnetic_order": "none"}, "notes_on_the_results": {"notes": ["Every transition is moved up by 0.87 eV, which makes the least direct gap 3.07 eV, as in HSE06. The band gap in HSE06 is 2.99 eV, and without phonons nothing is absorbed between the two.", "The transition across r²SCAN+rVV10's least direct gap, at Γ, is forbidden or nearly so: its Kane energy 2|p|²/m is under 0.01 eV. The first transition at that point whose mean Kane energy is 1 eV or more lies 2.37 eV higher.", "The polarisations' onsets lie close together: their spread, from where one reaches 1 per μm to where all do, is 0.04 eV.", "Up to 10 eV, the mean ε₂, smoothed by 0.1 eV, has peaks of 1.7 at 3.6 eV, 10 at 5.7 eV and 5.3 at 9.1 eV.", "Sunlight (AM1.5G) offers 1.9 mA/cm² above the band gap of 2.99 eV, of which a film 500 nm thick on a mirror, with no reflection at its front, absorbs 1.2 by direct transitions. With only the radiative loss of a perfect absorber with that gap, a film's efficiency would be 3.0%."]}, "run_times": {"this_property": ["HSE06 single point with band energies (9 atoms, 4×4×4 k-mesh, bands at 2 k-points): 17 s on 16 vCPUs (AMD EPYC).", "r²SCAN+rVV10 single point with independent-particle optics (9 atoms, 4×4×4 k-mesh, 88 bands, k·p interpolation between the k-points): 20 s on 4 vCPUs (AMD EPYC).", "r²SCAN+rVV10 single point with independent-particle optics (9 atoms, 4×4×4 k-mesh, 1 k-point for the optics, 18 empty bands): 14 s on 4 vCPUs (AMD EPYC).", "Together these used 6.8 vCPU-minutes."]}}